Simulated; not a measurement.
{"formula": "InGa3As4", "space_group": "P-43m", "property": "core-level shift in X-ray photoemission", "of": {"line": "In 3d", "reference": "indium, in space group 139"}, "method": {"name": "r²SCAN without spin–orbit coupling, with a core electron taken out of one atom in a supercell of 32 atoms, and the valence electrons relaxed (ΔSCF). Our own script subtracts the reference crystal's result", "program": "VASP 6.6.1, with our DFT code and pydefect 0.10.1 for a charged supercell's images", "known_error": "In our tests on 31 lines of mostly covalent crystals with a gap and no oxygen or halogen, it missed the measured shifts by 0.3 eV on average, usually too high, and by about 0.9 in diamond, AlN and ZnS, while in ionic oxides most shifts were about 1 eV too high."}, "notes": ["The hole leaves the supercell charged. The screening part includes a correction of +0.19 eV for its periodic images, with the electrons' permittivity of 12.0 that our DFT code gives in r²SCAN.", "Counted from the valence band's top, as the known error's measurements of such crystals are too, a shift tells as much of that top as of the atom's charge. Counted from the Fermi level, as most spectra are, the line would lie higher by up to that top's real distance from the conduction band. The top is r²SCAN's, whose error differs between kinds of state, so a small shift between two crystals with unlike tops may be the functional's.", "A positive shift is a higher binding energy than the reference's. The initial-state part is from the level's depth in the ground state, and the screening part is positive where the hole is screened less well than in the reference. Satellites, vibrations and surfaces are left out.", "The level's depth is from the crystal's own cell, and the screening part from two runs of the supercell with the same settings, with the hole and without. There the hole's atom is a species of its own, and the others may have softer PAW files.", "The reference was calculated at its measured structure."], "caution": "The crystal's structure or ground state is in some doubt; see the notes after the results.", "structure": {"cell": {"a": 5.757}, "sites": [["In", "1a", 0, 0, 0], ["Ga", "3c", 0, 0.5, 0.5], ["As", "4e", 0.2596, 0.2596, 0.2596]], "relaxed_in": "r²SCAN+rVV10", "starting_structure": "an ordered model of a disordered alloy, made by putting other elements into a structure from the Materials Project or the Crystallography Open Database and relaxing it with the learned potential PET-OMat"}, "values": {"binding_energy_from_the_valence_band_top_eV": 443.87, "binding_energy_shift_eV": -0.03, "initial_state_part_eV": -0.53, "screening_part_eV": 0.5, "counted_from": "the valence band's top", "reference_counted_from": "the Fermi level"}, "ground_state": {"method": "r²SCAN+rVV10", "program": "our DFT code", "energy_above_hull_meV_per_atom": 20, "magnetic_order": "none"}, "notes_on_the_results": {"notes": ["The remaining notes are on the crystal's structure and ground state.", "At its size, the gap in r²SCAN+rVV10 is typically 20 to 40% too narrow, by our tests, and can be under half the real one."]}, "run_times": {"this_property": ["Our DFT code, r²SCAN DFPT permittivity and Born charges with their ground state (8 atoms, 256 k-points, further k-points of its own for the field's response): 20 s on 16 vCPUs (AMD EPYC).", "pydefect, image-charge correction: 3 s on 4 vCPUs (AMD EPYC).", "Its runs, timed or not, include those on its reference."]}}